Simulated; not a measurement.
{"material": "amorphous In₉₃Si₇ oxide", "nominal_atomic_percent": {"In": 36.69, "O": 60.55, "Si": 2.76}, "how_its_cells_were_made": "The learned potential PET-MAD-S 1.6 cooled 6 melts of about 99 atoms (starting temperature 3300 to 3500 K) at 72 to 76 K/ps, with its pressure corrected to DFT's, to 45% of their starting temperature, and then to 300 K in a few ps. VASP, in r²SCAN+rVV10 without spin, then relaxed each glass's atoms and volume at 0 K. Springs kept the hot anions from pairing. So fast a quench leaves more disorder than a real glass has, and the composition may really crystallise or unmix.", "cell": "Number 1 of 6. One cell's values scatter about the glass's.", "atoms_in_the_cell": {"In": 36, "O": 60, "Si": 3}, "structure": {"method": "A learned potential's quench, last relaxed in r²SCAN+rVV10 by our DFT code.", "cubic_cell_side_angstrom": 10.934, "positions_angstrom": {"In": [[9.22, 10.78, 5.31], [6.86, 8.68, 6.15], [9.57, 1.51, 2.09], [4.3, 1.4, 0.33], [0.77, 1.11, 9.53], [3.15, 5.55, 3.5], [4.11, 8.49, 4.59], [4.42, 5.1, 0.3], [0.74, 8.25, 4.05], [0.16, 6.61, 1.27], [4.06, 8.76, 1.25], [7.38, 0.1, 8.06], [7.02, 5.93, 4.37], [4.09, 10.48, 8.66], [10.04, 2.67, 7.28], [1.44, 2.97, 1.35], [9.81, 7.77, 6.88], [5.84, 3.16, 8.3], [7.82, 2.76, 5.1], [4.8, 5.21, 6.27], [6.3, 0.02, 3.53], [4.46, 1.21, 5.89], [8.23, 4.91, 1.45], [1.53, 5.94, 6.48], [0.49, 5.16, 9.31], [8.25, 8.62, 2.42], [5.7, 3.27, 2.79], [1.48, 8.3, 9.54], [10.71, 4.91, 4.0], [1.09, 2.33, 4.95], [5.13, 7.56, 8.98], [0.21, 9.9, 1.13], [7.94, 5.43, 7.84], [1.31, 10.27, 6.59], [2.79, 3.08, 8.6], [6.97, 10.41, 0.42]], "O": [[10.82, 6.54, 5.32], [9.9, 4.66, 8.01], [7.99, 6.62, 2.72], [0.27, 2.51, 3.0], [2.79, 1.21, 4.39], [5.85, 1.9, 4.5], [8.09, 6.75, 6.12], [4.01, 7.38, 2.83], [0.01, 0.87, 5.86], [5.66, 7.21, 5.37], [6.25, 9.41, 2.1], [5.86, 1.42, 1.72], [6.19, 4.53, 1.19], [3.27, 6.39, 5.53], [0.21, 1.0, 0.62], [3.85, 10.19, 2.95], [1.3, 6.45, 3.04], [1.23, 3.35, 10.28], [10.29, 4.8, 1.99], [3.35, 8.51, 8.57], [7.42, 1.0, 9.99], [8.38, 1.14, 3.78], [4.92, 10.31, 10.71], [9.24, 6.19, 0.0], [2.3, 5.05, 8.17], [1.44, 6.38, 10.65], [4.19, 3.25, 6.93], [5.06, 4.77, 4.15], [6.86, 4.12, 6.49], [10.38, 8.31, 2.36], [5.58, 1.11, 7.87], [5.74, 5.72, 8.21], [8.32, 1.45, 6.7], [8.52, 9.65, 7.07], [9.68, 1.88, 9.23], [7.73, 8.44, 0.02], [4.65, 7.09, 10.91], [4.49, 3.35, 10.0], [5.37, 10.13, 5.31], [9.87, 3.46, 5.32], [1.69, 4.3, 4.84], [0.54, 7.15, 7.98], [3.23, 4.19, 1.8], [1.1, 2.29, 7.69], [8.89, 10.52, 1.47], [3.09, 0.26, 7.02], [1.16, 10.44, 3.04], [10.6, 9.21, 5.58], [10.35, 8.49, 10.47], [7.66, 4.06, 3.47], [6.01, 9.26, 8.13], [8.58, 7.31, 8.69], [8.65, 2.82, 0.68], [7.61, 3.57, 9.29], [7.85, 9.44, 4.35], [0.81, 10.16, 8.61], [2.08, 9.12, 0.49], [2.25, 8.91, 5.29], [2.97, 1.14, 9.67], [2.76, 1.33, 1.76]], "Si": [[8.96, 7.67, 10.24], [8.39, 2.36, 10.08], [2.6, 0.28, 3.03]]}}, "density": {"method": "The volume that VASP's r²SCAN+rVV10 gave after the learned potential's quench.", "known_error": "It was 4% from the measured density (root mean square) in 45 oxide glasses and dense films.", "g_per_cm3": 6.58}, "thermal_conductivity": {"method": "Calculated by the harmonic theory of Allen and Feldman, in r²SCAN+rVV10 without spin, by our plane-wave PAW DFT code. That relaxed the cell's atoms again at its volume, to 0.003 eV/Å, and found its force constants by perturbation theory, at 500 eV and Γ. They were interpolated to 4×4×4 wavevectors, with the long-ranged forces of the Born charges. A mode's diffusivity sums its couplings to the others by the heat flux, and we gave that sum's delta function a Gaussian's standard deviation of 1 meV, which is four spacings of the lower half of the modes. The modes have Bose–Einstein statistics, and the structure is frozen at every temperature. Anharmonicity, the long free paths of sound waves, any electrons' heat and a film's interfaces are left out.", "known_error": "It usually reads low, and it failed its check on films. For about 55 bulk oxide glasses at room temperature, it gave a median 0.8 of the measured value, and 0.65 to 1.1 for eight in ten. About a quarter of those were measured as diffusivities, which we multiplied by our own heat capacities. For 19 oxide and nitride films the median was 0.8 too, but that range was 0.5 to 1.6, and it predicted the changes between one laboratory's films no better than assuming none. In–Zn and In–Ga–Zn oxides read 0.45 to 0.75, and no oxide of Hf or Zr could be checked. Other temperatures are nearly unchecked, and the cold values can be much lower still, as Si₃N₄'s was at 100 K.", "at_300_k_w_per_m_k": 0.731, "along_x_y_and_z_at_300_k_w_per_m_k": [0.726, 0.722, 0.743], "by_temperature_w_per_m_k": {"100 K": 0.422, "150 K": 0.548, "200 K": 0.633, "250 K": 0.691, "300 K": 0.731, "400 K": 0.778, "500 K": 0.804, "600 K": 0.819}}, "dielectric_response": {"method": "Perturbation theory in r²SCAN+rVV10 by our DFT code, on a shifted 2×2×2 mesh, with the ions' part from the harmonic modes at Γ. One soft mode can dominate that part in a cell.", "known_error": "These weren't themselves checked against measurements. In 356 oxide cells both constants were a median 2% above those of a method in VASP, whose static constant erred by about 25% against measured oxides. That one was 1.6 to 1.8 times too high for five of nine films with much La or Zr, and only 0.4 to 0.6 of the four highest measured constants, those of Nb₂O₅, SrTa₂O₆, LaLuO₃ and a bismuth borate.", "electronic_dielectric_constant": 4.31, "static_dielectric_constant": 13.7, "mean_born_charges_e": {"In": 3.26, "O": -2.12, "Si": 3.33}}, "run_times": ["r²SCAN+rVV10 relaxation, perturbation theory with a field and Allen–Feldman sums in our DFT code (99 atoms): 588 s on 16 vCPUs (AMD EPYC)."]}